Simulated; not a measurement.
{"series": "Added F atoms in amorphous In–Ga–Zn oxide (In:Ga:Zn = 2:1:3)", "what_changes": "the site", "about": "These values are gathered from the members' own records, and the series may have further members that aren't given here. A pair of members is compared in the methods that have both. The methods disagree on it if two put it in opposite orders, each by more than any stated margin, and it's otherwise too close to tell if one is within that margin. Signs are counted likewise. A percentage is null where the mean size is within the margin. Agreement between methods doesn't show that they're right.", "quantities": [{"quantity": "the formation energy at charge −1, in eV", "methods_and_checks": ["Plane-wave PAW DFT in our DFT code, in periodic amorphous cells of about 72 metal atoms that a learned potential quenched and r²SCAN relaxed. r²SCAN found the structures, and the hybrids are single points there. DD-PBE0 has 1/ε∞ of exact exchange, and HISS is a double range-separated hybrid. Each site is an O that was chosen at random, apart from its cell's others. \"HSE06, relaxed\" is no single point, but has each structure converged again in HSE06. At each charge DFT relaxed starting structures about the site. Where a first round of those gave a form of the wanted sort, with an even number of electrons, a learned potential proposed more. The lowest form of that sort was taken, which needn't be the lowest in the cell. Where hops were searched, it then settled, step by step, into any lower minimum that it reaches with its charge kept, either over less than 0.2 eV or, if that minimum is no hop away, by a way no higher than its lowest hop. The film wasn't annealed about it. Only the ion F⁻ was searched, between the film's atoms or in the place of an O that it pushes out. The first starts lay within about 3.5 Å of the chosen O, and were followed wherever they relaxed to. A formation energy has the Fermi level at the same method's conduction edge, counts F from ½F₂ at rest, and has Kumagai and Oba's correction for a charge's images. A site that has no such form, as one that traps nothing, has no value. At 30 sites of ten such defects in three compositions, r²SCAN's search was repeated with up to twice the starts and other random shakes. Of their 55 forms, 51 kept their energy within 0.05 eV. The other four differed by 0.3 to 0.5 eV (20 to 35% of r²SCAN's mean gap), two each way, so a search can miss a lower form. In cells four times as large, relaxed again in r²SCAN at the lower cutoff and with no new search, 55 formation energies moved by 0.13 eV, and 39 levels by 0.12 (root mean squares; both about 9% of that gap). Those of charged added O, of two holes and of two trapped electrons moved by up to 0.5. At the same structures, 16 r²SCAN levels differed in VASP by 0.04 eV, and 47 formation energies by 0.08 (root mean squares; 3 and 6% of that gap). No energy or level of this defect in an amorphous film was compared with a measurement, so those and their trends with composition are unchecked. In crystals, the enthalpies of making ZnF₂ and GaF₃ from their metals' oxides and F₂, with O₂ given off, were compared with measured ones, at 298 K and with r²SCAN's harmonic modes. HSE06's were 2.5% off (0.05 eV for each F; a root mean square), within our bar of 0.2 eV, r²SCAN's and DD-PBE0's 3%, and HISS's 6%. HSE06's gap of amorphous InGaZnO₄ is 21% under measured ones, and DD-PBE0's and HISS's are 8 to 9% over."], "members": [{"member": "cell 1, site 117", "note": "Its own metals are Zn3.", "r²SCAN": -2.96, "HSE06": -2.91, "DD-PBE0": -3.27, "HISS": -3.49, "HSE06, relaxed": -2.97}, {"member": "cell 1, site 143", "note": "Its own metals are InZn2.", "r²SCAN": -2.82, "HSE06": -2.87, "DD-PBE0": -3.24, "HISS": -3.65, "HSE06, relaxed": -2.91}, {"member": "cell 2, site 155", "note": "Its own metals are In2Zn. A form of it settled lower while its hops were searched.", "r²SCAN": -3.29, "HSE06": -3.2, "DD-PBE0": -3.56, "HISS": -3.81, "HSE06, relaxed": -3.23}, {"member": "cell 2, site 161", "note": "Its own metals are InZn2.", "r²SCAN": -3.37, "HSE06": -3.28, "DD-PBE0": -3.64, "HISS": -3.87, "HSE06, relaxed": -3.3}, {"member": "cell 3, site 121", "note": "Its own metals are In3.", "r²SCAN": -3.5, "HSE06": -3.42, "DD-PBE0": -3.79, "HISS": -4.08, "HSE06, relaxed": -3.44}, {"member": "cell 3, site 135", "note": "Its own metals are In2Zn2.", "r²SCAN": -2.92, "HSE06": -2.9, "DD-PBE0": -3.28, "HISS": -3.6, "HSE06, relaxed": -2.93}, {"member": "cell 4, site 109", "note": "Its own metals are InGa.", "r²SCAN": -3.19, "HSE06": -3.11, "DD-PBE0": -3.48, "HISS": -3.76, "HSE06, relaxed": -3.12}, {"member": "cell 4, site 117", "note": "Its own metals are Zn2. A form of it settled lower while its hops were searched.", "r²SCAN": -3.09, "HSE06": -3.03, "DD-PBE0": -3.4, "HISS": -3.7, "HSE06, relaxed": -3.05}, {"member": "cell 5, site 154", "note": "Its own metals are InZn.", "r²SCAN": -2.82, "HSE06": -2.8, "DD-PBE0": -3.17, "HISS": -3.44, "HSE06, relaxed": -2.83}, {"member": "cell 5, site 88", "note": "Its own metals are In2Zn.", "r²SCAN": -2.69, "HSE06": -2.6, "DD-PBE0": -2.96, "HISS": -3.15, "HSE06, relaxed": -2.62}, {"member": "cell 6, site 119", "note": "Its own metals are Zn4.", "r²SCAN": -2.81, "HSE06": -2.73, "DD-PBE0": -3.1, "HISS": -3.39, "HSE06, relaxed": -2.75}, {"member": "cell 6, site 121", "note": "Its own metals are InGaZn.", "r²SCAN": -2.88, "HSE06": -2.81, "DD-PBE0": -3.18, "HISS": -3.49, "HSE06, relaxed": -2.83}, {"member": "cell 7, site 161", "note": "Its own metals are Zn3.", "r²SCAN": -2.75, "HSE06": -2.73, "DD-PBE0": -3.1, "HISS": -3.35, "HSE06, relaxed": -2.76}, {"member": "cell 7, site 80", "note": "Its own metals are Ga2.", "r²SCAN": -3.01, "HSE06": -2.95, "DD-PBE0": -3.32, "HISS": -3.58, "HSE06, relaxed": -2.98}], "agreement": {"margin": 0.05, "all methods": {"on_each_member's_sign": {"agree": 14, "disagree": 0}, "on_each_pair's_order": {"agree": 74, "disagree": 3, "too_close_to_tell": 14}}, "HSE06 against r²SCAN": {"on_each_member's_sign": {"agree": 14, "disagree": 0}, "on_each_pair's_order": {"agree": 79, "disagree": 1, "too_close_to_tell": 11}, "mean_difference": 0.0543, "mean_absolute_difference_as_percent_of_the_mean_size": 2.0, "mean_absolute_difference_in_changes_between_members_as_percent_of_their_mean_size": 14.8}, "DD-PBE0 against r²SCAN": {"on_each_member's_sign": {"agree": 14, "disagree": 0}, "on_each_pair's_order": {"agree": 79, "disagree": 1, "too_close_to_tell": 11}, "mean_difference": -0.314, "mean_absolute_difference_as_percent_of_the_mean_size": 10.4, "mean_absolute_difference_in_changes_between_members_as_percent_of_their_mean_size": 16.3}, "HISS against r²SCAN": {"on_each_member's_sign": {"agree": 14, "disagree": 0}, "on_each_pair's_order": {"agree": 74, "disagree": 3, "too_close_to_tell": 14}, "mean_difference": -0.59, "mean_absolute_difference_as_percent_of_the_mean_size": 19.6, "mean_absolute_difference_in_changes_between_members_as_percent_of_their_mean_size": 32.8}, "HSE06, relaxed against r²SCAN": {"on_each_member's_sign": {"agree": 14, "disagree": 0}, "on_each_pair's_order": {"agree": 80, "disagree": 1, "too_close_to_tell": 10}, "mean_difference": 0.0271, "mean_absolute_difference_as_percent_of_the_mean_size": 1.5, "mean_absolute_difference_in_changes_between_members_as_percent_of_their_mean_size": 17.7}}}, {"quantity": "the barrier of the lowest hop found at charge −1 (F moves to another place), in eV", "methods_and_checks": ["Plane-wave PAW DFT in our DFT code, in periodic amorphous cells of about 72 metal atoms that a learned potential quenched and r²SCAN relaxed. r²SCAN found the structures, and the hybrids are single points there. DD-PBE0 has 1/ε∞ of exact exchange, and HISS is a double range-separated hybrid. Each site is an O that was chosen at random, apart from its cell's others. \"HSE06, relaxed\" is no single point, but has each structure converged again in HSE06. At each charge DFT relaxed starting structures about the site. Where a first round of those gave a form of the wanted sort, with an even number of electrons, a learned potential proposed more. The lowest form of that sort was taken, which needn't be the lowest in the cell. Where hops were searched, it then settled, step by step, into any lower minimum that it reaches with its charge kept, either over less than 0.2 eV or, if that minimum is no hop away, by a way no higher than its lowest hop. The film wasn't annealed about it. Only the ion F⁻ was searched, between the film's atoms or in the place of an O that it pushes out. The first starts lay within about 3.5 Å of the chosen O, and were followed wherever they relaxed to. A hop moves the defect by over 1.5 Å, or changes which anions are bonded to each other. It keeps its charge all the way, and in r²SCAN has a barrier back of at least 0.15 eV. Ways on which the charge leaves for a band weren't aimed at, and don't count. A move of under 2.5 Å counts only if the ion both loses a metal and gains one. Changing places with an O was hardly searched. A hop may only cross the void that it's in, and leaving that can take several times as much, so the lowest doesn't show how mobile it is. A hop's barrier is r²SCAN's highest saddle over the start, with no zero-point energy or correction for images. Where it has several, those within 0.1 eV of that one were tested too, and some lower ones, as where its prefactor is large. Its rate adds the waiting time over any of them that lengthens the wait by a quarter or more in some method. An untested one may still be the slowest. A rate is along that one way, and counts no time in any minimum but the start. A hop's end may fall further. A single hop may be undone, so these aren't the activation energies of diffusion. A hop is a site's lowest of its sort in r²SCAN, even where the defect would sooner ionise. A site has no value where none of that sort was converged, and may have none where its search suggests a lower one, so those that have one needn't be typical. Nor has it one in a method in which the hop is shallow, with a filled level at its start or a counted saddle over the conduction edge or within 0.3 eV of it. Of a site's hops that end with the same sort of bonds among anions, only the lowest counts, and none does where a lower way was left unjoined. At 14 sites of seven such defects in two compositions, r²SCAN's search was repeated with about twice the starts and paths. Two, of F and Cl in an O's place, found lower starts and hadn't ended. Of the others' 14 lowest barriers, eight stayed within 0.05 eV, and six fell, by 3 to 23%, so a lower hop is often missed. Converged again in cells four times as large, in r²SCAN at the lower cutoff, 13 barriers moved by 0.06 eV (root mean square; 4% of their mean), and one of them by about 20%. Another, which moves 26 atoms, didn't converge there. At the same structures, 94 r²SCAN barriers, none of them O₂'s, differed in VASP by 0.05 eV (root mean square; 4% of their mean), and the oxide ion's by 9%. Against the RPA at the same structures, 131 barriers of F, Cl, N₂ and the oxide ion differed by 8% in r²SCAN, 4% in HSE06, 5% in DD-PBE0 and 14% in HISS (root mean squares, over their mean of 1.3 eV). These defects' prefactors weren't tested, and nor was the harmonic approximation. We know of no measured barrier or rate that is surely this defect's, so these values are unchecked."], "members": [{"member": "cell 1, site 117", "note": "Its own metals are Zn3.", "r²SCAN": 0.81, "HSE06": 0.82, "DD-PBE0": 0.81, "HISS": 0.7, "HSE06, relaxed": 0.86}, {"member": "cell 1, site 143", "note": "Its own metals are InZn2.", "r²SCAN": 0.3, "HSE06": 0.35, "DD-PBE0": 0.35, "HISS": 0.42, "HSE06, relaxed": 0.34}, {"member": "cell 2, site 161", "note": "Its own metals are InZn2.", "r²SCAN": 1.23, "HSE06": 1.24, "DD-PBE0": 1.26, "HISS": 1.37, "HSE06, relaxed": 1.25}, {"member": "cell 3, site 121", "note": "Its own metals are In3.", "r²SCAN": 1.25, "HSE06": 1.25, "DD-PBE0": 1.26, "HISS": 1.35, "HSE06, relaxed": 1.24}, {"member": "cell 3, site 135", "note": "Its own metals are In2Zn2.", "r²SCAN": 0.75, "HSE06": 0.78, "DD-PBE0": 0.78, "HISS": 0.82, "HSE06, relaxed": 0.78}, {"member": "cell 4, site 109", "note": "Its own metals are InGa.", "r²SCAN": 1.04, "HSE06": 1.07, "DD-PBE0": 1.08, "HISS": 1.18, "HSE06, relaxed": 1.08}, {"member": "cell 4, site 117", "note": "Its own metals are Zn2. It starts from a lower form than the first search's, into which it settled.", "r²SCAN": 1.29, "HSE06": 1.29, "DD-PBE0": 1.3, "HISS": 1.45, "HSE06, relaxed": 1.28}, {"member": "cell 5, site 154", "note": "Its own metals are InZn.", "r²SCAN": 0.93, "HSE06": 0.98, "DD-PBE0": 0.98, "HISS": 1.06, "HSE06, relaxed": 0.98}, {"member": "cell 5, site 88", "note": "Its own metals are In2Zn.", "r²SCAN": 0.88, "HSE06": 0.89, "DD-PBE0": 0.9, "HISS": 0.94, "HSE06, relaxed": 0.89}, {"member": "cell 6, site 119", "note": "Its own metals are Zn4.", "r²SCAN": 0.97, "HSE06": 0.85, "DD-PBE0": 0.85, "HISS": 0.69, "HSE06, relaxed": 0.86}, {"member": "cell 6, site 121", "note": "Its own metals are InGaZn.", "r²SCAN": 1.1, "HSE06": 1.11, "DD-PBE0": 1.12, "HISS": 1.2, "HSE06, relaxed": 1.11}, {"member": "cell 7, site 161", "note": "Its own metals are Zn3.", "r²SCAN": 0.55, "HSE06": 0.66, "DD-PBE0": 0.67, "HISS": 0.76, "HSE06, relaxed": 0.66}, {"member": "cell 7, site 80", "note": "Its own metals are Ga2.", "r²SCAN": 0.86, "HSE06": 0.88, "DD-PBE0": 0.89, "HISS": 0.99, "HSE06, relaxed": 0.88}], "agreement": {"margin": 0.05, "all methods": {"on_each_member's_sign": {"agree": 13, "disagree": 0}, "on_each_pair's_order": {"agree": 62, "disagree": 6, "too_close_to_tell": 10}}, "HSE06 against r²SCAN": {"on_each_member's_sign": {"agree": 13, "disagree": 0}, "on_each_pair's_order": {"agree": 66, "disagree": 0, "too_close_to_tell": 12}, "mean_difference": 0.0162, "mean_absolute_difference_as_percent_of_the_mean_size": 3.8, "mean_absolute_difference_in_changes_between_members_as_percent_of_their_mean_size": 15.3}, "DD-PBE0 against r²SCAN": {"on_each_member's_sign": {"agree": 13, "disagree": 0}, "on_each_pair's_order": {"agree": 66, "disagree": 0, "too_close_to_tell": 12}, "mean_difference": 0.0223, "mean_absolute_difference_as_percent_of_the_mean_size": 4.4, "mean_absolute_difference_in_changes_between_members_as_percent_of_their_mean_size": 15.5}, "HISS against r²SCAN": {"on_each_member's_sign": {"agree": 13, "disagree": 0}, "on_each_pair's_order": {"agree": 64, "disagree": 6, "too_close_to_tell": 8}, "mean_difference": 0.0746, "mean_absolute_difference_as_percent_of_the_mean_size": 14.6, "mean_absolute_difference_in_changes_between_members_as_percent_of_their_mean_size": 38.7}, "HSE06, relaxed against r²SCAN": {"on_each_member's_sign": {"agree": 13, "disagree": 0}, "on_each_pair's_order": {"agree": 66, "disagree": 0, "too_close_to_tell": 12}, "mean_difference": 0.0192, "mean_absolute_difference_as_percent_of_the_mean_size": 4.3, "mean_absolute_difference_in_changes_between_members_as_percent_of_their_mean_size": 15.9}}}]}